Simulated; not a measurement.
{"series": "Core levels after adsorption of Hf(MeCp)2Me(OMe) on Ru(0001)", "what_changes": "how the surface is ended", "about": "These values are gathered from the members' own records, and the series may have further members that aren't given here. A pair of members is compared in the methods that have both. The methods disagree on it if two put it in opposite orders, each by more than any stated margin, and it's otherwise too close to tell if one is within that margin. Signs are counted likewise. A percentage is null where the mean size is within the margin. Agreement between methods doesn't show that they're right.", "quantities": [{"quantity": "Hf 4f7/2 binding energy from the Fermi level, in eV", "methods_and_checks": ["Plane-wave PAW DFT in VASP 6.6.1, as the difference of total energies with and without a core hole, corrected on a surface for the hole's periodic images. Each functional takes the same structure, which r²SCAN+rVV10 in our DFT code relaxed, mostly from a learned potential's proposal. Each element's binding energies are tied to one measured line, so the functionals' agreement on their size shows little, and it's their changes between members that test them. The runs have a frozen core, and on our test molecules r²SCAN's 2p shifts of Al, Si, P and S were on average 6 to 7% larger than all-electron PySCF's, by up to 0.6 eV, and some metals' were off by as large a share or more. A small shift whose initial- and final-state parts nearly cancel can be off by a larger one. A member with unlike atoms of an element gives the sort that its note names. Unless the quantity names an element, that atom can be of another element from one member to the next, as the one that binds comes first. Outside metals each face has its own zero, its vacuum level, so a change of binding energy between faces includes that of their potentials, and spectra wouldn't show it as it stands. Members can differ in their site and coverage, and their own records have the known errors."], "members": [{"member": "bare Ru(0001)", "note": "4f7/2 of Hf in Hf(MeCp)2Me(OMe), bonded to O and 7 C, and to 3 Ru of the surface; its own record has a doubt; its sort is unchecked against measurements", "r²SCAN": 15.52, "RPBE": 15.39, "PBEsol": 15.3}, {"member": "Ru(0001), with a quarter layer of O in hcp hollows (2×2)", "note": "4f7/2 of Hf in Hf(MeCp)2Me(OMe), bonded to O and 11 C, and to O of the surface; its sort is unchecked against measurements", "r²SCAN": 15.89, "RPBE": 15.76, "PBEsol": 15.62}], "agreement": {"margin": 0.1, "all methods": {"on_each_member's_sign": {"agree": 2, "disagree": 0}, "on_each_pair's_order": {"agree": 1, "disagree": 0}}, "RPBE against r²SCAN": {"on_each_member's_sign": {"agree": 2, "disagree": 0}, "on_each_pair's_order": {"agree": 1, "disagree": 0}, "mean_difference": -0.13, "mean_absolute_difference_as_percent_of_the_mean_size": 0.8, "mean_absolute_difference_in_changes_between_members_as_percent_of_their_mean_size": 0.0}, "PBEsol against r²SCAN": {"on_each_member's_sign": {"agree": 2, "disagree": 0}, "on_each_pair's_order": {"agree": 1, "disagree": 0}, "mean_difference": -0.245, "mean_absolute_difference_as_percent_of_the_mean_size": 1.6, "mean_absolute_difference_in_changes_between_members_as_percent_of_their_mean_size": 13.5}}}, {"quantity": "shift from free Hf(MeCp)2Me(OMe)'s Hf bonded to O and 11 C, in eV", "methods_and_checks": ["Plane-wave PAW DFT in VASP 6.6.1, as the difference of total energies with and without a core hole, corrected on a surface for the hole's periodic images. Each functional takes the same structure, which r²SCAN+rVV10 in our DFT code relaxed, mostly from a learned potential's proposal. Each element's binding energies are tied to one measured line, so the functionals' agreement on their size shows little, and it's their changes between members that test them. The runs have a frozen core, and on our test molecules r²SCAN's 2p shifts of Al, Si, P and S were on average 6 to 7% larger than all-electron PySCF's, by up to 0.6 eV, and some metals' were off by as large a share or more. A small shift whose initial- and final-state parts nearly cancel can be off by a larger one. A member with unlike atoms of an element gives the sort that its note names. Unless the quantity names an element, that atom can be of another element from one member to the next, as the one that binds comes first. Outside metals each face has its own zero, its vacuum level, so a change of binding energy between faces includes that of their potentials, and spectra wouldn't show it as it stands. Members can differ in their site and coverage, and their own records have the known errors."], "members": [{"member": "bare Ru(0001)", "note": "4f7/2 of Hf in Hf(MeCp)2Me(OMe), bonded to O and 7 C, and to 3 Ru of the surface; counted from free Hf(MeCp)2Me(OMe)'s Hf bonded to O and 11 C; its own record has a doubt; its sort is unchecked against measurements", "r²SCAN": -0.26, "RPBE": -0.36, "PBEsol": -0.14}, {"member": "Ru(0001), with a quarter layer of O in hcp hollows (2×2)", "note": "4f7/2 of Hf in Hf(MeCp)2Me(OMe), bonded to O and 11 C, and to O of the surface; counted from free Hf(MeCp)2Me(OMe)'s Hf bonded to O and 11 C; its sort is unchecked against measurements", "r²SCAN": 0.27, "PBEsol": 0.3}]}, {"quantity": "O 1s binding energy from the Fermi level, in eV", "methods_and_checks": ["Plane-wave PAW DFT in VASP 6.6.1, as the difference of total energies with and without a core hole, corrected on a surface for the hole's periodic images. Each functional takes the same structure, which r²SCAN+rVV10 in our DFT code relaxed, mostly from a learned potential's proposal. Each element's binding energies are tied to one measured line, so the functionals' agreement on their size shows little, and it's their changes between members that test them. The runs have a frozen core, and on our test molecules r²SCAN's 2p shifts of Al, Si, P and S were on average 6 to 7% larger than all-electron PySCF's, by up to 0.6 eV, and some metals' were off by as large a share or more. A small shift whose initial- and final-state parts nearly cancel can be off by a larger one. A member with unlike atoms of an element gives the sort that its note names. Unless the quantity names an element, that atom can be of another element from one member to the next, as the one that binds comes first. Outside metals each face has its own zero, its vacuum level, so a change of binding energy between faces includes that of their potentials, and spectra wouldn't show it as it stands. Members can differ in their site and coverage, and their own records have the known errors."], "members": [{"member": "bare Ru(0001)", "note": "1s of O in Hf(MeCp)2Me(OMe), bonded to C and Hf, and to Ru of the surface; its own record has a doubt; its sort is unchecked against measurements", "r²SCAN": 531.74, "RPBE": 531.71, "PBEsol": 531.86}, {"member": "Ru(0001), with a quarter layer of O in hcp hollows (2×2)", "note": "1s of O in Hf(MeCp)2Me(OMe), bonded to C and Hf, and to Ru of the surface; its sort is unchecked against measurements", "r²SCAN": 530.66, "RPBE": 530.68, "PBEsol": 530.85}], "agreement": {"margin": 0.1, "all methods": {"on_each_member's_sign": {"agree": 2, "disagree": 0}, "on_each_pair's_order": {"agree": 1, "disagree": 0}}, "RPBE against r²SCAN": {"on_each_member's_sign": {"agree": 2, "disagree": 0}, "on_each_pair's_order": {"agree": 1, "disagree": 0}, "mean_difference": -0.005, "mean_absolute_difference_as_percent_of_the_mean_size": 0.0, "mean_absolute_difference_in_changes_between_members_as_percent_of_their_mean_size": 4.6}, "PBEsol against r²SCAN": {"on_each_member's_sign": {"agree": 2, "disagree": 0}, "on_each_pair's_order": {"agree": 1, "disagree": 0}, "mean_difference": 0.155, "mean_absolute_difference_as_percent_of_the_mean_size": 0.0, "mean_absolute_difference_in_changes_between_members_as_percent_of_their_mean_size": 6.5}}}, {"quantity": "shift from free Hf(MeCp)2Me(OMe)'s O bonded to C and Hf, in eV", "methods_and_checks": ["Plane-wave PAW DFT in VASP 6.6.1, as the difference of total energies with and without a core hole, corrected on a surface for the hole's periodic images. Each functional takes the same structure, which r²SCAN+rVV10 in our DFT code relaxed, mostly from a learned potential's proposal. Each element's binding energies are tied to one measured line, so the functionals' agreement on their size shows little, and it's their changes between members that test them. The runs have a frozen core, and on our test molecules r²SCAN's 2p shifts of Al, Si, P and S were on average 6 to 7% larger than all-electron PySCF's, by up to 0.6 eV, and some metals' were off by as large a share or more. A small shift whose initial- and final-state parts nearly cancel can be off by a larger one. A member with unlike atoms of an element gives the sort that its note names. Unless the quantity names an element, that atom can be of another element from one member to the next, as the one that binds comes first. Outside metals each face has its own zero, its vacuum level, so a change of binding energy between faces includes that of their potentials, and spectra wouldn't show it as it stands. Members can differ in their site and coverage, and their own records have the known errors."], "members": [{"member": "bare Ru(0001)", "note": "1s of O in Hf(MeCp)2Me(OMe), bonded to C and Hf, and to Ru of the surface; counted from free Hf(MeCp)2Me(OMe)'s O bonded to C and Hf; its own record has a doubt; its sort is unchecked against measurements", "r²SCAN": 0.35, "RPBE": 0.23, "PBEsol": 0.42}, {"member": "Ru(0001), with a quarter layer of O in hcp hollows (2×2)", "note": "1s of O in Hf(MeCp)2Me(OMe), bonded to C and Hf, and to Ru of the surface; counted from free Hf(MeCp)2Me(OMe)'s O bonded to C and Hf; its sort is unchecked against measurements", "r²SCAN": -0.57, "RPBE": -0.64, "PBEsol": -0.47}], "agreement": {"margin": 0.1, "all methods": {"on_each_member's_sign": {"agree": 2, "disagree": 0}, "on_each_pair's_order": {"agree": 1, "disagree": 0}}, "RPBE against r²SCAN": {"on_each_member's_sign": {"agree": 2, "disagree": 0}, "on_each_pair's_order": {"agree": 1, "disagree": 0}, "mean_difference": -0.095, "mean_absolute_difference_as_percent_of_the_mean_size": 20.7, "mean_absolute_difference_in_changes_between_members_as_percent_of_their_mean_size": 5.4}, "PBEsol against r²SCAN": {"on_each_member's_sign": {"agree": 2, "disagree": 0}, "on_each_pair's_order": {"agree": 1, "disagree": 0}, "mean_difference": 0.085, "mean_absolute_difference_as_percent_of_the_mean_size": 18.5, "mean_absolute_difference_in_changes_between_members_as_percent_of_their_mean_size": 3.3}}}, {"quantity": "C 1s binding energy from the Fermi level, in eV", "methods_and_checks": ["Plane-wave PAW DFT in VASP 6.6.1, as the difference of total energies with and without a core hole, corrected on a surface for the hole's periodic images. Each functional takes the same structure, which r²SCAN+rVV10 in our DFT code relaxed, mostly from a learned potential's proposal. Each element's binding energies are tied to one measured line, so the functionals' agreement on their size shows little, and it's their changes between members that test them. The runs have a frozen core, and on our test molecules r²SCAN's 2p shifts of Al, Si, P and S were on average 6 to 7% larger than all-electron PySCF's, by up to 0.6 eV, and some metals' were off by as large a share or more. A small shift whose initial- and final-state parts nearly cancel can be off by a larger one. A member with unlike atoms of an element gives the sort that its note names. Unless the quantity names an element, that atom can be of another element from one member to the next, as the one that binds comes first. Outside metals each face has its own zero, its vacuum level, so a change of binding energy between faces includes that of their potentials, and spectra wouldn't show it as it stands. Members can differ in their site and coverage, and their own records have the known errors."], "members": [{"member": "bare Ru(0001)", "note": "1s of C in Hf(MeCp)2Me(OMe), bonded to 3 H and Hf, and to 3 Ru of the surface; its own record has a doubt; its sort is unchecked against measurements", "r²SCAN": 284.71, "RPBE": 284.73, "PBEsol": 284.8}, {"member": "Ru(0001), with a quarter layer of O in hcp hollows (2×2)", "note": "1s of C in Hf(MeCp)2Me(OMe), bonded to 3 H and Hf; its sort is unchecked against measurements", "r²SCAN": 282.57, "RPBE": 282.63, "PBEsol": 282.67}], "agreement": {"margin": 0.1, "all methods": {"on_each_member's_sign": {"agree": 2, "disagree": 0}, "on_each_pair's_order": {"agree": 1, "disagree": 0}}, "RPBE against r²SCAN": {"on_each_member's_sign": {"agree": 2, "disagree": 0}, "on_each_pair's_order": {"agree": 1, "disagree": 0}, "mean_difference": 0.04, "mean_absolute_difference_as_percent_of_the_mean_size": 0.0, "mean_absolute_difference_in_changes_between_members_as_percent_of_their_mean_size": 1.9}, "PBEsol against r²SCAN": {"on_each_member's_sign": {"agree": 2, "disagree": 0}, "on_each_pair's_order": {"agree": 1, "disagree": 0}, "mean_difference": 0.095, "mean_absolute_difference_as_percent_of_the_mean_size": 0.0, "mean_absolute_difference_in_changes_between_members_as_percent_of_their_mean_size": 0.5}}}, {"quantity": "shift from free Hf(MeCp)2Me(OMe)'s C bonded to 3 H and Hf, in eV", "methods_and_checks": ["Plane-wave PAW DFT in VASP 6.6.1, as the difference of total energies with and without a core hole, corrected on a surface for the hole's periodic images. Each functional takes the same structure, which r²SCAN+rVV10 in our DFT code relaxed, mostly from a learned potential's proposal. Each element's binding energies are tied to one measured line, so the functionals' agreement on their size shows little, and it's their changes between members that test them. The runs have a frozen core, and on our test molecules r²SCAN's 2p shifts of Al, Si, P and S were on average 6 to 7% larger than all-electron PySCF's, by up to 0.6 eV, and some metals' were off by as large a share or more. A small shift whose initial- and final-state parts nearly cancel can be off by a larger one. A member with unlike atoms of an element gives the sort that its note names. Unless the quantity names an element, that atom can be of another element from one member to the next, as the one that binds comes first. Outside metals each face has its own zero, its vacuum level, so a change of binding energy between faces includes that of their potentials, and spectra wouldn't show it as it stands. Members can differ in their site and coverage, and their own records have the known errors."], "members": [{"member": "bare Ru(0001)", "note": "1s of C in Hf(MeCp)2Me(OMe), bonded to 3 H and Hf, and to 3 Ru of the surface; counted from free Hf(MeCp)2Me(OMe)'s C bonded to 3 H and Hf; its own record has a doubt; its sort is unchecked against measurements", "r²SCAN": 1.58, "RPBE": 1.44, "PBEsol": 1.66}, {"member": "Ru(0001), with a quarter layer of O in hcp hollows (2×2)", "note": "1s of C in Hf(MeCp)2Me(OMe), bonded to 3 H and Hf; counted from free Hf(MeCp)2Me(OMe)'s C bonded to 3 H and Hf; its sort is unchecked against measurements", "r²SCAN": -0.4, "RPBE": -0.51, "PBEsol": -0.34}], "agreement": {"margin": 0.1, "all methods": {"on_each_member's_sign": {"agree": 2, "disagree": 0}, "on_each_pair's_order": {"agree": 1, "disagree": 0}}, "RPBE against r²SCAN": {"on_each_member's_sign": {"agree": 2, "disagree": 0}, "on_each_pair's_order": {"agree": 1, "disagree": 0}, "mean_difference": -0.125, "mean_absolute_difference_as_percent_of_the_mean_size": 12.6, "mean_absolute_difference_in_changes_between_members_as_percent_of_their_mean_size": 1.5}, "PBEsol against r²SCAN": {"on_each_member's_sign": {"agree": 2, "disagree": 0}, "on_each_pair's_order": {"agree": 1, "disagree": 0}, "mean_difference": 0.07, "mean_absolute_difference_as_percent_of_the_mean_size": 7.1, "mean_absolute_difference_in_changes_between_members_as_percent_of_their_mean_size": 1.0}}}, {"quantity": "shift from free Hf(MeCp)2Me(OMe)'s C bonded to H, 2 C and Hf, in eV", "methods_and_checks": ["Plane-wave PAW DFT in VASP 6.6.1, as the difference of total energies with and without a core hole, corrected on a surface for the hole's periodic images. Each functional takes the same structure, which r²SCAN+rVV10 in our DFT code relaxed, mostly from a learned potential's proposal. Each element's binding energies are tied to one measured line, so the functionals' agreement on their size shows little, and it's their changes between members that test them. The runs have a frozen core, and on our test molecules r²SCAN's 2p shifts of Al, Si, P and S were on average 6 to 7% larger than all-electron PySCF's, by up to 0.6 eV, and some metals' were off by as large a share or more. A small shift whose initial- and final-state parts nearly cancel can be off by a larger one. A member with unlike atoms of an element gives the sort that its note names. Unless the quantity names an element, that atom can be of another element from one member to the next, as the one that binds comes first. Outside metals each face has its own zero, its vacuum level, so a change of binding energy between faces includes that of their potentials, and spectra wouldn't show it as it stands. Members can differ in their site and coverage, and their own records have the known errors."], "members": [{"member": "bare Ru(0001)", "note": "1s of C in Hf(MeCp)2Me(OMe), bonded to H, 2 C and Hf, and to Ru of the surface; counted from free Hf(MeCp)2Me(OMe)'s C bonded to H, 2 C and Hf (the mean of 4 such atoms, at 289.76 eV in r²SCAN, which lie from 289.61 to 289.86); its own record has a doubt; its sort is unchecked against measurements", "RPBE": -0.3, "PBEsol": -0.11}, {"member": "Ru(0001), with a quarter layer of O in hcp hollows (2×2)", "note": "1s of C in Hf(MeCp)2Me(OMe), bonded to H, 2 C and Hf; counted from free Hf(MeCp)2Me(OMe)'s C bonded to H, 2 C and Hf (the mean of 8 such atoms, at 289.80 eV in r²SCAN, which lie from 289.61 to 289.94); its sort is unchecked against measurements", "r²SCAN": -0.12, "RPBE": -0.21, "PBEsol": -0.08}]}, {"quantity": "shift from free Hf(MeCp)2Me(OMe)'s C bonded to 3 H and C, in eV", "methods_and_checks": ["Plane-wave PAW DFT in VASP 6.6.1, as the difference of total energies with and without a core hole, corrected on a surface for the hole's periodic images. Each functional takes the same structure, which r²SCAN+rVV10 in our DFT code relaxed, mostly from a learned potential's proposal. Each element's binding energies are tied to one measured line, so the functionals' agreement on their size shows little, and it's their changes between members that test them. The runs have a frozen core, and on our test molecules r²SCAN's 2p shifts of Al, Si, P and S were on average 6 to 7% larger than all-electron PySCF's, by up to 0.6 eV, and some metals' were off by as large a share or more. A small shift whose initial- and final-state parts nearly cancel can be off by a larger one. A member with unlike atoms of an element gives the sort that its note names. Unless the quantity names an element, that atom can be of another element from one member to the next, as the one that binds comes first. Outside metals each face has its own zero, its vacuum level, so a change of binding energy between faces includes that of their potentials, and spectra wouldn't show it as it stands. Members can differ in their site and coverage, and their own records have the known errors."], "members": [{"member": "bare Ru(0001)", "note": "1s of C in Hf(MeCp)2Me(OMe), bonded to 3 H and C, and to Ru of the surface; counted from free Hf(MeCp)2Me(OMe)'s C bonded to 3 H and C (the one at 290.54 eV in r²SCAN, 1.50 Å from its heavy neighbour); its own record has a doubt; its sort is unchecked against measurements", "r²SCAN": -1.09, "RPBE": -1.22, "PBEsol": -1.03}, {"member": "Ru(0001), with a quarter layer of O in hcp hollows (2×2)", "note": "1s of C in Hf(MeCp)2Me(OMe), bonded to 3 H and C; counted from free Hf(MeCp)2Me(OMe)'s C bonded to 3 H and C; its sort is unchecked against measurements", "r²SCAN": -0.8, "RPBE": -0.95, "PBEsol": -0.8}], "agreement": {"margin": 0.1, "all methods": {"on_each_member's_sign": {"agree": 2, "disagree": 0}, "on_each_pair's_order": {"agree": 1, "disagree": 0}}, "RPBE against r²SCAN": {"on_each_member's_sign": {"agree": 2, "disagree": 0}, "on_each_pair's_order": {"agree": 1, "disagree": 0}, "mean_difference": -0.14, "mean_absolute_difference_as_percent_of_the_mean_size": 14.8, "mean_absolute_difference_in_changes_between_members_as_percent_of_their_mean_size": 6.9}, "PBEsol against r²SCAN": {"on_each_member's_sign": {"agree": 2, "disagree": 0}, "on_each_pair's_order": {"agree": 1, "disagree": 0}, "mean_difference": 0.03, "mean_absolute_difference_as_percent_of_the_mean_size": 3.2, "mean_absolute_difference_in_changes_between_members_as_percent_of_their_mean_size": 20.7}}}, {"quantity": "shift from free Hf(MeCp)2Me(OMe)'s C bonded to 3 H and O, in eV", "methods_and_checks": ["Plane-wave PAW DFT in VASP 6.6.1, as the difference of total energies with and without a core hole, corrected on a surface for the hole's periodic images. Each functional takes the same structure, which r²SCAN+rVV10 in our DFT code relaxed, mostly from a learned potential's proposal. Each element's binding energies are tied to one measured line, so the functionals' agreement on their size shows little, and it's their changes between members that test them. The runs have a frozen core, and on our test molecules r²SCAN's 2p shifts of Al, Si, P and S were on average 6 to 7% larger than all-electron PySCF's, by up to 0.6 eV, and some metals' were off by as large a share or more. A small shift whose initial- and final-state parts nearly cancel can be off by a larger one. A member with unlike atoms of an element gives the sort that its note names. Unless the quantity names an element, that atom can be of another element from one member to the next, as the one that binds comes first. Outside metals each face has its own zero, its vacuum level, so a change of binding energy between faces includes that of their potentials, and spectra wouldn't show it as it stands. Members can differ in their site and coverage, and their own records have the known errors."], "members": [{"member": "bare Ru(0001)", "note": "1s of C in Hf(MeCp)2Me(OMe), bonded to 3 H and O; counted from free Hf(MeCp)2Me(OMe)'s C bonded to 3 H and O; its own record has a doubt; its sort is unchecked against measurements", "r²SCAN": -0.66, "RPBE": -0.81, "PBEsol": -0.67}, {"member": "Ru(0001), with a quarter layer of O in hcp hollows (2×2)", "note": "1s of C in Hf(MeCp)2Me(OMe), bonded to 3 H and O; counted from free Hf(MeCp)2Me(OMe)'s C bonded to 3 H and O; its sort is unchecked against measurements", "r²SCAN": -0.97, "RPBE": -1.08, "PBEsol": -0.95}], "agreement": {"margin": 0.1, "all methods": {"on_each_member's_sign": {"agree": 2, "disagree": 0}, "on_each_pair's_order": {"agree": 1, "disagree": 0}}, "RPBE against r²SCAN": {"on_each_member's_sign": {"agree": 2, "disagree": 0}, "on_each_pair's_order": {"agree": 1, "disagree": 0}, "mean_difference": -0.13, "mean_absolute_difference_as_percent_of_the_mean_size": 16.0, "mean_absolute_difference_in_changes_between_members_as_percent_of_their_mean_size": 12.9}, "PBEsol against r²SCAN": {"on_each_member's_sign": {"agree": 2, "disagree": 0}, "on_each_pair's_order": {"agree": 1, "disagree": 0}, "mean_difference": 0.005, "mean_absolute_difference_as_percent_of_the_mean_size": 1.8, "mean_absolute_difference_in_changes_between_members_as_percent_of_their_mean_size": 9.7}}}, {"quantity": "shift from free Hf(MeCp)2Me(OMe)'s C bonded to 3 C and Hf, in eV", "methods_and_checks": ["Plane-wave PAW DFT in VASP 6.6.1, as the difference of total energies with and without a core hole, corrected on a surface for the hole's periodic images. Each functional takes the same structure, which r²SCAN+rVV10 in our DFT code relaxed, mostly from a learned potential's proposal. Each element's binding energies are tied to one measured line, so the functionals' agreement on their size shows little, and it's their changes between members that test them. The runs have a frozen core, and on our test molecules r²SCAN's 2p shifts of Al, Si, P and S were on average 6 to 7% larger than all-electron PySCF's, by up to 0.6 eV, and some metals' were off by as large a share or more. A small shift whose initial- and final-state parts nearly cancel can be off by a larger one. A member with unlike atoms of an element gives the sort that its note names. Unless the quantity names an element, that atom can be of another element from one member to the next, as the one that binds comes first. Outside metals each face has its own zero, its vacuum level, so a change of binding energy between faces includes that of their potentials, and spectra wouldn't show it as it stands. Members can differ in their site and coverage, and their own records have the known errors."], "members": [{"member": "bare Ru(0001)", "note": "1s of C in Hf(MeCp)2Me(OMe), bonded to 3 C and Hf; counted from free Hf(MeCp)2Me(OMe)'s C bonded to 3 C and Hf; its own record has a doubt; its sort is unchecked against measurements", "r²SCAN": -0.11, "RPBE": -0.26, "PBEsol": -0.07}, {"member": "Ru(0001), with a quarter layer of O in hcp hollows (2×2)", "note": "1s of C in Hf(MeCp)2Me(OMe), bonded to 3 C and Hf; counted from free Hf(MeCp)2Me(OMe)'s C bonded to 3 C and Hf; its sort is unchecked against measurements", "r²SCAN": -0.12, "RPBE": -0.23, "PBEsol": -0.1}], "agreement": {"margin": 0.1, "all methods": {"on_each_member's_sign": {"agree": 0, "disagree": 0, "too_close_to_tell": 2}, "on_each_pair's_order": {"agree": 0, "disagree": 0, "too_close_to_tell": 1}}, "RPBE against r²SCAN": {"on_each_member's_sign": {"agree": 2, "disagree": 0}, "on_each_pair's_order": {"agree": 0, "disagree": 0, "too_close_to_tell": 1}, "mean_difference": -0.13, "mean_absolute_difference_as_percent_of_the_mean_size": 113.0, "mean_absolute_difference_in_changes_between_members_as_percent_of_their_mean_size": null}, "PBEsol against r²SCAN": {"on_each_member's_sign": {"agree": 0, "disagree": 0, "too_close_to_tell": 2}, "on_each_pair's_order": {"agree": 0, "disagree": 0, "too_close_to_tell": 1}, "mean_difference": 0.03, "mean_absolute_difference_as_percent_of_the_mean_size": 26.1, "mean_absolute_difference_in_changes_between_members_as_percent_of_their_mean_size": null}}}, {"quantity": "shift from the substrate's own line, of a surface atom that the species has changed, in eV", "methods_and_checks": ["Plane-wave PAW DFT in VASP 6.6.1, as the difference of total energies with and without a core hole, corrected on a surface for the hole's periodic images. Each functional takes the same structure, which r²SCAN+rVV10 in our DFT code relaxed, mostly from a learned potential's proposal. Each element's binding energies are tied to one measured line, so the functionals' agreement on their size shows little, and it's their changes between members that test them. The runs have a frozen core, and on our test molecules r²SCAN's 2p shifts of Al, Si, P and S were on average 6 to 7% larger than all-electron PySCF's, by up to 0.6 eV, and some metals' were off by as large a share or more. A small shift whose initial- and final-state parts nearly cancel can be off by a larger one. A member with unlike atoms of an element gives the sort that its note names. Unless the quantity names an element, that atom can be of another element from one member to the next, as the one that binds comes first. Outside metals each face has its own zero, its vacuum level, so a change of binding energy between faces includes that of their potentials, and spectra wouldn't show it as it stands. Members can differ in their site and coverage, and their own records have the known errors."], "members": [{"member": "bare Ru(0001)", "note": "3d5/2 of surface Ru bonded to 9 Ru, and to C and Hf of the species; its own record has a doubt; its sort is unchecked against measurements", "r²SCAN": -0.25, "RPBE": -0.24, "PBEsol": -0.24}, {"member": "Ru(0001), with a quarter layer of O in hcp hollows (2×2)", "note": "3d5/2 of surface Ru bonded to O and 9 Ru, and to O of the species; its sort is unchecked against measurements", "r²SCAN": 0.21, "RPBE": 0.19, "PBEsol": 0.22}], "agreement": {"margin": 0.1, "all methods": {"on_each_member's_sign": {"agree": 2, "disagree": 0}, "on_each_pair's_order": {"agree": 1, "disagree": 0}}, "RPBE against r²SCAN": {"on_each_member's_sign": {"agree": 2, "disagree": 0}, "on_each_pair's_order": {"agree": 1, "disagree": 0}, "mean_difference": -0.005, "mean_absolute_difference_as_percent_of_the_mean_size": 6.5, "mean_absolute_difference_in_changes_between_members_as_percent_of_their_mean_size": 6.5}, "PBEsol against r²SCAN": {"on_each_member's_sign": {"agree": 2, "disagree": 0}, "on_each_pair's_order": {"agree": 1, "disagree": 0}, "mean_difference": 0.01, "mean_absolute_difference_as_percent_of_the_mean_size": 4.3, "mean_absolute_difference_in_changes_between_members_as_percent_of_their_mean_size": 0.0}}}]}